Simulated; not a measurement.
{"formula": "C7H7AgO3S", "space_group": "P2_1/c", "property": "relaxed structure and formation energy", "method": {"name": "r²SCAN+rVV10", "program": "dft", "known_error": "On molecular and organic crystals with hydrogen in our tests, none with a Hubbard U, it put 14 formation energies 0.1 eV per atom below their measured enthalpies, and made volumes 5% too small, on average. Its competing phases and elements may have used any of our builds. Put on one zero, their energies agreed within 0.13 meV per atom in nine of ten, but about one magnetic run in fifty ended in another state."}, "notes": ["The hull is built from a list of measured and predicted phases of these elements, in the same method. Most of those were relaxed by a learned potential and then loosely by DFT, which in a few left the potential's cell as it was.", "In our tests the cohesive energies of 22 transition metals missed by 0.4 eV per atom on average, and a compound carries its elements' errors in proportion.", "The formation energy leaves out zero-point energy, which matters with so much hydrogen.", "An organic compound can lie far above the hull and still keep, since its bonds change only over high barriers.", "The groups are judged by their atoms' distances, and leave out bonds to metals.", "A label such as H1 counts that element's sites, in the structure's order.", "The formation energy is relative to fcc Ag, H₂ molecules, graphite, O₂ molecules and orthorhombic S₈.", "Our list of phases has no other structure of this formula, so none was compared.", "r²SCAN+rVV10 puts Cu's and Ag's filled d levels too high, so such a compound's gap is typically 0.6 to 1.1 eV too narrow, and can close."], "structure": {"cell": {"a": 15.261, "b": 5.862, "c": 8.46, "beta": 94.48}, "sites": [["Ag", "4e", 0.0354, 0.1243, 0.2983], ["H", "4e", 0.1639, 0.0837, 0.59], ["H", "4e", 0.2794, 0.5627, 0.3169], ["H", "4e", 0.2911, 0.1701, 0.0609], ["H", "4e", 0.4073, 0.6874, 0.785], ["H", "4e", 0.4255, 0.1736, 0.7778], ["H", "4e", 0.4384, 0.117, 0.9828], ["H", "4e", 0.4966, 0.1546, 0.4018], ["C", "4e", 0.2145, 0.6926, 0.956], ["C", "4e", 0.217, 0.0236, 0.5233], ["C", "4e", 0.283, 0.7299, 0.3712], ["C", "4e", 0.2894, 0.1623, 0.5064], ["C", "4e", 0.3543, 0.6283, 0.8531], ["C", "4e", 0.3585, 0.09, 0.4199], ["C", "4e", 0.434, 0.2461, 0.3951], ["O", "4e", 0.0456, 0.7154, 0.9791], ["O", "4e", 0.1154, 0.0193, 0.8388], ["O", "4e", 0.1385, 0.5081, 0.6283], ["S", "4e", 0.1226, 0.6304, 0.4782]], "relaxed_in": "r²SCAN+rVV10", "before_relaxation": {"source": "a measured one from the Crystallography Open Database", "space_group": "P2_1/c", "cell": {"a": 15.363, "b": 6.033, "c": 8.596, "beta": 93.03}, "sites": [["Ag", "4e", 0.0406, 0.1378, 0.3027], ["H", "4e", 0.1678, 0.0692, 0.5712], ["H", "4e", 0.2763, 0.5926, 0.3192], ["H", "4e", 0.289, 0.2113, 0.0391], ["H", "4e", 0.3947, 0.6785, 0.7821], ["H", "4e", 0.4119, 0.1427, 0.8289], ["H", "4e", 0.4565, 0.229, 0.9856], ["H", "4e", 0.4732, 0.1497, 0.3287], ["C", "4e", 0.2098, 0.6892, 0.9452], ["C", "4e", 0.2132, 0.0184, 0.5134], ["C", "4e", 0.2781, 0.7344, 0.3616], ["C", "4e", 0.2862, 0.1489, 0.4934], ["C", "4e", 0.3496, 0.6292, 0.8414], ["C", "4e", 0.3543, 0.0796, 0.4088], ["C", "4e", 0.4309, 0.2277, 0.386], ["O", "4e", 0.0427, 0.7126, 0.968], ["O", "4e", 0.1125, 0.0077, 0.8372], ["O", "4e", 0.132, 0.5241, 0.615], ["S", "4e", 0.1178, 0.6384, 0.47]]}}, "values": {"formation_energy_eV_per_atom": -0.303, "energy_above_hull_meV_per_atom": 230, "cohesive_energy_eV_per_atom": 4.78, "band_gap_eV": 3.37, "gap_is_direct": true, "least_direct_gap_eV": 3.37, "density_g_per_cm3": 2.46, "volume_Å3_per_atom": 9.93, "magnetic_order": "none", "covalent_groups_of_non_metals_per_formula_unit": {"C7H7O3S": 1}, "dimensions_of_bonding": 2, "is_polar": false, "nearest_neighbours_Å": {"H–C": 1.08, "C–C": 1.39, "O–S": 1.46, "Ag–O": 2.35}, "neighbours": {"Ag": "6 O at 2.35 to 2.73 Å", "H1, H2, H3, H4, H5, H6 and H7": "1 C at 1.08 to 1.10 Å", "C1": "2 C at 1.39 Å (121° apart) and 1 S at 1.77 Å", "C2, C3, C4 and C5": "1 H at 1.08 to 1.09 Å and 2 C at 1.39 to 1.40 Å (C–C–C 119 to 121°)", "C6": "3 C (2 at 1.40 and 1 at 1.50 Å)", "C7": "3 H (2 at 1.09 and 1 at 1.10 Å) and 1 C at 1.50 Å", "O1": "1 S at 1.48 Å and 3 Ag (1 at 2.39, 1 at 2.51 and 1 at 2.73 Å)", "O2": "1 S at 1.47 Å and 2 Ag at 2.43 and 2.63 Å", "O3": "1 S at 1.46 Å and 1 Ag at 2.35 Å (S–O–Ag 128°)", "S": "3 O (1 at 1.46, 1 at 1.47 and 1 at 1.48 Å) and 1 C at 1.77 Å"}, "shortest_distances_of_other_pairs_Å": {"Ag–Ag": 3.21}, "lowest_mixture_of_other_formulas": [{"formula": "H2O", "space_group": "R-3", "share_of_atoms": 0.474, "formation_energy_eV_per_atom": -1.067, "structure_is_from": "the Materials Project"}, {"formula": "C", "share_of_atoms": 0.355}, {"formula": "CH4", "space_group": "I-43m", "share_of_atoms": 0.066, "formation_energy_eV_per_atom": -0.258, "structure_is_from": "the Materials Project"}, {"formula": "AgS2", "space_group": "Pa-3", "share_of_atoms": 0.053, "formation_energy_eV_per_atom": -0.093, "structure_is_by_analogy": true}, {"formula": "Ag2S", "space_group": "P2_1/c", "share_of_atoms": 0.053, "formation_energy_eV_per_atom": -0.107, "structure_is_from": "the Materials Project"}], "energy_above_that_mixture_meV_per_atom": 230}, "measured": ["Measured at 298 K: a = 15.363 Å, b = 6.033 Å, c = 8.596 Å and β = 93.03° (Inorganic Chemistry, 1998; COD 4322847). The relaxed volume is 5.2% smaller. In the measured cell, the relaxed fractional coordinates put every atom but H within 0.18 Å of its measured place, and every H within 0.74 Å. A measured place of H is often rough, above all where it was found with X-rays, which hardly see H and put it too near the atom that it is bonded to."], "notes_on_the_results": {"notes": ["DFT reaches this structure both by itself and after a learned potential has taken the relaxation's first steps. No distortion of lower symmetry was looked for, except any that an order of spins or orbitals brings, so the crystal may be unstable against one.", "Its volume ends 5% smaller than in the measured structure from which it began. The calculation leaves out thermal and zero-point expansion.", "Through its 6 O, Ag shares edges with 3 Ag and 1 S, and corners with 2 Ag (Ag–O–Ag 122°) and 4 S. Through its 3 O, S shares an edge with 1 Ag, and corners with 4 Ag. That count leaves out C.", "The strongest bonds, judged by their lengths, form layers, and the shortest contact between those is H–H at 2.33 Å. Between atoms other than H it is C–C at 3.79 Å.", "No moments survive from a start with parallel spins.", "The band gap is direct, at the zone-boundary point k = (0.5, 0, 0). The valence bands are as high at Γ, to within 0.01 eV. Here k is in the reciprocal axes of the conventional cell."]}, "run_times": {"relaxation_and_ground_state": ["The learned potential PET-MAD, first guess at the structure, which DFT may not use (76 atoms): 47 s on 4 vCPUs (AMD EPYC).", "r²SCAN+rVV10 single point, 2 runs (76 atoms, 12 k-points, spin-polarised): 15 to 19 s each on 16 vCPUs (AMD EPYC).", "r²SCAN+rVV10 relaxation, 3 runs (76 atoms): from 27 s (60 k-points, 2 steps) to 42 s (12 k-points, 13 steps) on 16 vCPUs (AMD EPYC), summing to 98 s.", "r²SCAN+rVV10 single point with band energies, 2 runs (76 atoms, 18 k-points): 16 s (bands at 10 k-points) and 31 s (bands at 42 k-points) on 16 vCPUs (AMD EPYC).", "Together these used 51 vCPU-minutes."]}}